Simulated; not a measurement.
{"formula": "NaSb", "space_group": "P2_1/c", "property": "the gap in a hybrid made for molecules, with unscreened exchange at long range", "method": {"name": "a long-range corrected hybrid, starting from the crystal as relaxed in r²SCAN+rVV10", "program": "dft", "settings": {"hybrid": "CAM-B3LYP"}, "run_in": "CAM-B3LYP", "as_run": ["The DFT code calculated the crystal as relaxed in r²SCAN+rVV10, with no atom moved, in CAM-B3LYP, which has 19% exact exchange at short range and 65% at long range, with parameters fitted to molecules."], "in_general": "CAM-B3LYP (Yanai et al., 2004) and LC-ωPBE (Vydrov and Scuseria, 2006) lack a crystal's screening. Spin–orbit coupling and zero-point motion are left out. Allowing for those, in our tests CAM-B3LYP's gaps were 1 to 3 eV too wide in semiconductors and main-group oxides, and LC-ωPBE's 4 to 5, reaching 5 and 7 with partly filled d shells. CAM-B3LYP was within about 1 eV in alkali halides and alkaline-earth fluorides. The DFT code gives the levels and the moments. Our own scripts find the band edges, taking levels between the k-mesh's points from a like hybrid of shorter range."}, "notes": ["The DFT code calculated the crystal as relaxed in r²SCAN+rVV10, with no atom moved, in CAM-B3LYP, which has 19% exact exchange at short range and 65% at long range, with parameters fitted to molecules."], "values": {"band_gap_by_CAM-B3LYP_in_eV": 3.28}, "structure": {"cell": {"a": 6.731, "b": 6.299, "c": 12.37, "beta": 117.12}, "sites": [["Na", "4e", 0.23, 0.0999, 0.3263], ["Na", "4e", 0.233, 0.6625, 0.5404], ["Sb", "4e", 0.2911, 0.1617, 0.6036], ["Sb", "4e", 0.3049, 0.598, 0.2966]], "relaxed_in": "r²SCAN+rVV10", "starting_structure": "a measured one from the Crystallography Open Database"}, "notes_on_the_results": {"notes": ["Band gap (CAM-B3LYP): 3.28 eV, indirect, from a point near k = (0.45, 0.39, 0.03) to a point near k = (0.26, 0, −0.06). The least direct gap is 3.47 eV, at a point near k = (0.5, 0.39, −0.03). r²SCAN+rVV10's own gap is 0.69 eV, and its least direct gap is 0.88 eV. Here k is in the reciprocal axes of the conventional cell."]}, "run_times": {"this_calculation": ["CAM-B3LYP single point (16 atoms, 36 k-points): 2.5 min on 32 vCPUs (AMD EPYC).", "The DFT code, double-range-separated hybrid single point with band energies (16 atoms, 36 k-points, bands at 8 k-points): 1.8 min on 32 vCPUs (AMD EPYC).", "Together these used 2.3 vCPU-hours."]}}